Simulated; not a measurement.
{"formula": "GaSbO4", "space_group": "Cmmm", "property": "surface energy and band edges", "of": {"face": "(0 1 0)", "termination": "O, with GaSbO2 at 1.29 Å beneath it as cut"}, "method": {"name": "r²SCAN on a slab, with HSE06 for the band edges that are marked so", "program": "dft", "known_error": "In our tests on ten faces, ionisation energies were on average 0.4 eV off in HSE06 and 0.8 in r²SCAN, and up to 1.1 and 1.7 too low (MgO), and seven faces' affinities 0.3 and 0.4 eV off on average, and up to 0.9 and 1.2; the surface energy is untested."}, "notes": ["The cut breaks 10.2 Ga–O (2.02 Å) bonds per nm², for the two new faces together.", "The slab is bare and stoichiometric. A learned potential (PET-OMat) chose its cut and starting positions, from which r²SCAN relaxed it, with its middle held. A reconstruction may have been missed.", "The values leave out spin–orbit coupling.", "The remaining notes are on the crystal's structure and ground state.", "The gap in r²SCAN is typically 20 to 30% too narrow, by our tests."], "values": {"surface_energy_J_per_m2": 0.63, "ionisation_energy_eV": 8.18, "electron_affinity_eV": 6.25, "ionisation_energy_hse06_eV": 9.07, "electron_affinity_hse06_eV": 6.02, "gap_at_face_eV": 1.93, "tensile_surface_stress_averaged_over_directions_N_per_m": 2.0, "outer_atoms_move_out_from_slab_middle_A": {"O": 0.05}}, "structure": {"cell": {"a": 6.38, "b": 6.614, "c": 3.063}, "sites": [["Ga", "2a", 0, 0, 0], ["Sb", "2c", 0.5, 0, 0.5], ["O", "4h", 0.1935, 0, 0.5], ["O", "4i", 0, 0.3052, 0]], "relaxed_in": "r²SCAN", "starting_structure": "a calculated one from the Materials Project", "slab": {"atoms": 42, "thickness_A": 23.1, "surface_cell": {"a": 3.06, "b": 6.38, "gamma": 90.0}}}, "ground_state": {"method": "r²SCAN", "program": "dft", "energy_above_hull_meV_per_atom": 0, "magnetic_order": "none"}, "run_times": {"this_property": ["The learned potential PET-OMat, first guess at the structure, which DFT may not use (6 atoms): 9 s on 4 vCPUs (Intel Xeon).", "The learned potential PET-OMat, screening and relaxations of candidate slabs, 2 runs (at most 128 atoms): 1.9 min (1 face) and 3.8 min (13 faces) on 16 vCPUs (AMD EPYC).", "r²SCAN relaxation in a fixed cell (30 atoms, 18 k-points, cell with vacuum, 6 steps): 22 s on 4 vCPUs (AMD EPYC 9R45).", "r²SCAN single point, 2 runs: 6 s (6 atoms, 224 k-points) and 20 s (30 atoms, 28 k-points, cell with vacuum) on 4 vCPUs.", "r²SCAN relaxation in a fixed cell, 3 runs (cell with vacuum): from 13 s (36 atoms, 9 k-points, 5 steps) to 24 s (54 atoms, 9 k-points, 6 steps) on 16 vCPUs (AMD EPYC), summing to 54 s.", "r²SCAN single point, 3 runs (cell with vacuum): from 12 s (36 atoms, 12 k-points) to 18 s (54 atoms, 12 k-points) on 16 vCPUs (AMD EPYC), summing to 45 s.", "r²SCAN single point, 3 runs: from 9 s (6 atoms, 168 k-points) to 21 s (36 atoms, 6 k-points, cell with vacuum) on 4 vCPUs (AMD EPYC), summing to 43 s.", "r²SCAN single point with band energies, 2 runs (cell with vacuum): 22 s (42 atoms, 28 k-points, bands at 28 k-points) and 42 s (54 atoms, 12 k-points, bands at 29 k-points) on 16 vCPUs (AMD EPYC).", "r²SCAN single point with band energies (6 atoms, 128 k-points, bands at 1 k-point): 5 s on 4 vCPUs (AMD EPYC).", "HSE06 single point (6 atoms, 128 k-points): 7 s on 16 vCPUs (Intel Xeon).", "HSE06 single point, 2 runs (cell with vacuum): 21 s (30 atoms, 8 k-points) and 36 s (36 atoms, 6 k-points) on 16 vCPUs (AMD EPYC).", "Together these used 2.6 vCPU-hours.", "These runs were for 2 cuts of its faces together."]}}